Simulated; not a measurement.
{"formula": "C8H6AgNO2", "space_group": "P2_1/c", "property": "relaxed structure and formation energy", "method": {"name": "r²SCAN+rVV10", "program": "dft", "known_error": "On molecular and organic crystals with hydrogen in our tests, none with a Hubbard U, it put 14 formation energies 0.1 eV per atom below their measured enthalpies, and made volumes 5% too small, on average. Its competing phases and elements may have used any of our builds. Put on one zero, their energies agreed within 0.13 meV per atom in nine of ten, but about one magnetic run in fifty ended in another state."}, "notes": ["The hull is built from a list of measured and predicted phases of these elements, in the same method. Most of those were relaxed by a learned potential and then loosely by DFT, which in a few left the potential's cell as it was.", "In our tests the cohesive energies of 22 transition metals missed by 0.4 eV per atom on average, and a compound carries its elements' errors in proportion.", "The formation energy leaves out zero-point energy, which matters with so much hydrogen.", "An organic compound can lie far above the hull and still keep, since its bonds change only over high barriers.", "The groups are judged by their atoms' distances, and leave out bonds to metals.", "A label such as C1 counts that element's sites, in the structure's order.", "The formation energy is relative to fcc Ag, graphite, O₂ molecules, N₂ molecules and H₂ molecules.", "Our list of phases has no other structure of this formula, so none was compared.", "r²SCAN+rVV10 puts Cu's and Ag's filled d levels too high, so such a compound's gap is typically 0.6 to 1.1 eV too narrow, and can close."], "structure": {"cell": {"a": 9.715, "b": 11.434, "c": 6.638, "beta": 109.11}, "sites": [["Ag", "4e", 0.2061, 0.1783, 0.0168], ["C", "4e", 0.1285, 0.5771, 0.418], ["C", "4e", 0.1435, 0.697, 0.4172], ["C", "4e", 0.2037, 0.5471, 0.9895], ["C", "4e", 0.2356, 0.08, 0.4969], ["C", "4e", 0.282, 0.7532, 0.0028], ["C", "4e", 0.3073, 0.6276, 0.0073], ["C", "4e", 0.3738, 0.5514, 0.5897], ["C", "4e", 0.3992, 0.6703, 0.5859], ["O", "4e", 0.1357, 0.146, 0.5246], ["O", "4e", 0.35, 0.1181, 0.4747], ["N", "4e", 0.241, 0.5042, 0.5051], ["H", "4e", 0.0231, 0.5368, 0.3447], ["H", "4e", 0.0478, 0.7504, 0.345], ["H", "4e", 0.093, 0.5718, 0.9763], ["H", "4e", 0.4183, 0.5998, 0.029], ["H", "4e", 0.4619, 0.4915, 0.6651], ["H", "4e", 0.5092, 0.7037, 0.6549]], "relaxed_in": "r²SCAN+rVV10", "before_relaxation": {"source": "a measured one from the Crystallography Open Database", "space_group": "P2_1/c", "cell": {"a": 9.855, "b": 11.472, "c": 6.916, "beta": 109.35}, "sites": [["Ag", "4e", 0.2143, 0.1735, 0.0175], ["C", "4e", 0.134, 0.5823, 0.421], ["C", "4e", 0.1474, 0.702, 0.4179], ["C", "4e", 0.204, 0.5405, 0.9917], ["C", "4e", 0.2328, 0.0864, 0.4979], ["C", "4e", 0.2826, 0.7469, 0.003], ["C", "4e", 0.3066, 0.6208, 0.0072], ["C", "4e", 0.3766, 0.5596, 0.5916], ["C", "4e", 0.399, 0.6778, 0.5878], ["O", "4e", 0.1369, 0.1511, 0.5302], ["O", "4e", 0.3428, 0.1254, 0.4717], ["N", "4e", 0.2461, 0.5104, 0.5073], ["H", "4e", 0.0424, 0.5492, 0.3602], ["H", "4e", 0.0658, 0.7489, 0.3586], ["H", "4e", 0.1104, 0.566, 0.9762], ["H", "4e", 0.3997, 0.5942, 0.0216], ["H", "4e", 0.4556, 0.5111, 0.6556], ["H", "4e", 0.4927, 0.7081, 0.6423]]}}, "values": {"formation_energy_eV_per_atom": -0.157, "energy_above_hull_meV_per_atom": 265, "cohesive_energy_eV_per_atom": 5.12, "band_gap_eV": 2.28, "gap_is_direct": false, "least_direct_gap_eV": 2.33, "density_g_per_cm3": 2.44, "volume_Å3_per_atom": 9.68, "magnetic_order": "none", "covalent_groups_of_non_metals_per_formula_unit": {"C8H6NO2": 1}, "dimensions_of_bonding": 1, "is_polar": false, "nearest_neighbours_Å": {"C–H": 1.08, "C–O": 1.25, "C–C": 1.34, "C–N": 1.34, "Ag–N": 2.12}, "neighbours": {"Ag": "1 N at 2.12 Å and 3 O (1 at 2.13, 1 at 2.78 and 1 at 2.98 Å) [AgNO₃, with angles of 52 to 171°; 1 more O at 3.13 Å]", "C1 and C7": "1 H at 1.08 Å, 1 N at 1.34 to 1.35 Å and 1 C at 1.38 Å (N–C–C 123°)", "C2, C3, C6 and C8": "1 H at 1.08 to 1.09 Å and 2 C at 1.34 to 1.48 Å (C–C–C 119 to 124°)", "C4": "2 O at 1.25 and 1.29 Å (124° apart) and 1 C at 1.48 Å", "C5": "3 C (2 at 1.40 and 1 at 1.45 Å)", "O1": "1 C at 1.29 Å and 1 Ag at 2.13 Å (C–O–Ag 107°)", "O2": "1 C at 1.25 Å and 2 Ag at 2.78 and 2.98 Å", "N": "2 C at 1.34 and 1.35 Å (118° apart) and 1 Ag at 2.12 Å", "H1, H2, H3, H4, H5 and H6": "1 C at 1.08 to 1.09 Å"}, "shortest_distances_of_other_pairs_Å": {"Ag–C": 2.79, "Ag–Ag": 3.7}, "lowest_mixture_of_other_formulas": [{"formula": "C", "share_of_atoms": 0.431}, {"formula": "(NH4)2CO3·H2O", "space_group": "Pnma", "share_of_atoms": 0.236, "formation_energy_eV_per_atom": -0.855, "structure_is_from": "OQMD"}, {"formula": "NH3·H2O", "space_group": "Pbca", "share_of_atoms": 0.194, "formation_energy_eV_per_atom": -0.675}, {"formula": "H2O", "space_group": "R-3", "share_of_atoms": 0.083, "formation_energy_eV_per_atom": -1.067, "structure_is_from": "the Materials Project"}, {"formula": "Ag", "share_of_atoms": 0.056}], "energy_above_that_mixture_meV_per_atom": 265}, "measured": ["Measured at 223 K: a = 9.855 Å, b = 11.472 Å, c = 6.916 Å and β = 109.35° (Kole et al., Crystal Growth & Design, 2012; COD 4502899). The relaxed volume is 5.6% smaller. In the measured cell, the relaxed fractional coordinates put every atom but H within 0.11 Å of its measured place, and every H within 0.24 Å. A measured place of H is often rough, above all where it was found with X-rays, which hardly see H and put it too near the atom that it is bonded to."], "notes_on_the_results": {"notes": ["DFT reaches this structure both by itself and after a learned potential has taken the relaxation's first steps. No distortion of lower symmetry was looked for, except any that an order of spins or orbitals brings, so the crystal may be unstable against one.", "Its volume ends 6% smaller than in the measured structure from which it began. The calculation leaves out thermal and zero-point expansion.", "Through its 3 O and 1 N, Ag shares corners with 2 Ag (Ag–O–Ag 80°). That count leaves out C.", "The strongest bonds, judged by their lengths, form chains, and the shortest contact between those is H–H at 2.24 Å. Between atoms other than H it is Ag–O at 2.98 Å.", "No moments survive from a start with parallel spins.", "The band gap is indirect, from the zone-boundary point k = (0.5, 0, 0) to a point near k = (0.51, 0, −0.4). The least direct gap lies at a point near k = (0, 0.11, 0). Here k is in the reciprocal axes of the conventional cell."]}, "run_times": {"relaxation_and_ground_state": ["The learned potential PET-MAD, first guess at the structure, which DFT may not use (72 atoms): 80 s on 4 vCPUs (AMD EPYC).", "r²SCAN+rVV10 single point, 2 runs (72 atoms, 12 k-points, spin-polarised): 17 to 18 s each on 16 vCPUs (AMD EPYC).", "r²SCAN+rVV10 relaxation, 4 runs (72 atoms): from 15 s (12 k-points, 4 steps) to 41 s (12 k-points, 13 steps) on 16 vCPUs (AMD EPYC), summing to 1.9 min.", "r²SCAN+rVV10 single point with band energies, 2 runs (72 atoms, 12 k-points): 24 s (bands at 41 k-points) and 38 s (bands at 69 k-points) on 16 vCPUs (AMD EPYC).", "Together these used 62 vCPU-minutes."]}}